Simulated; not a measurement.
{"formula": "La3NiPt", "space_group": "C2/m", "property": "magnetic ground state among collinear orders", "method": {"name": "r²SCAN", "program": "dft", "known_error": "On metals with no moment on V to Ni or in an f shell in our tests, it told rightly whether a magnet has a net moment or is an antiferromagnet in 4 of 7, gave moments to 7 of 18 that have no magnetic order, and made weak magnets' moments several times too large. Its competing phases and elements may have used any of our builds. Put on one zero, their energies agreed within 0.13 meV per atom in nine of ten, but about one magnetic run in fifty ended in another state."}, "notes": ["The moments are spins alone, and a site's is that within a sphere whose radius is about 0.4 of its atom's shortest bond.", "A label such as La1 counts that element's sites, in the structure's order.", "The values with spin–orbit coupling rest on a further run, with no atom moved and the spins started along c. All the others leave it out."], "caution": "Some of these results are doubtful; see the notes after them.", "structure": {"cell": {"a": 20.672, "b": 3.998, "c": 6.804, "beta": 101.76}, "sites": [["La", "4i", -0.0015, 0, 0.2505], ["La", "4i", 0.1834, 0, 0.1191], ["La", "4i", 0.3577, 0, 0.4268], ["Ni", "4i", 0.2347, 0, 0.6073], ["Pt", "4i", 0.4213, 0, 0.947]], "relaxed_in": "r²SCAN", "starting_structure": "a calculated one from the Alexandria database"}, "values": {"magnetic_order": "ferromagnetic", "kind_of_order_is_decided_in_this_method": true, "net_moment_μB_per_formula_unit": 0.43, "magnetisation_T": 0.037, "site_moments_μB": {"La1": 0.1, "La3": 0.04, "Ni": 0.03}, "spin_polarisation_at_fermi_level_percent": -3, "with_spin_orbit": {"net_spin_moment_μB_per_formula_unit": 0.38}, "without_it_on_the_same_k_points": {"net_spin_moment_μB_per_formula_unit": 0.39}, "list_of_orders": [{"order": "parallel spins", "energy_meV_per_magnetic_atom": 0}, {"order": "no moments", "energy_meV_per_magnetic_atom": 13.2}]}, "ground_state": {"method": "r²SCAN", "program": "dft", "energy_above_hull_meV_per_atom": 57}, "notes_on_the_results": {"notes": ["By their coarse meshes of k-points, the list's energies can be several meV off.", "The polarisation is averaged over about 0.1 eV, and is negative since it favours the minority spin.", "Another structure of this formula, one from Alexandria in space group P2_1/m, lies 22 meV per atom below the crystal.", "DFT often gives a metal weak moments that the real one lacks, so this one's may not be real.", "This is the lowest state found from 11 collinear starts. The list's distances and energies, per magnetic atom, are from rougher runs with fewer k-points, on the structure relaxed from parallel spins. With the two compared states relaxed and with the full k-points, the best other state lies 6.1 meV per magnetic atom higher. Most of the moment lies outside the spheres of the atoms that count as magnetic, so these energies aren't couplings between those atoms' spins. The atoms that count as magnetic here are 1/3 of the La."]}}